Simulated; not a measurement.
{"formula": "BiInV2O8", "space_group": "P-3m1", "property": "lattice thermal conductivity", "of": {"temperature_K": 300}, "method": {"name": "harmonic phonons by finite displacements in r²SCAN", "program": "Our DFT code for the forces and phonopy 4.13 for the interpolation, with our own scripts for the force constants and sums", "known_error": "In our tests of r²SCAN, 11 of 136 crystals with a measured structure had an imaginary mode, and in 7 crystals whose lowest mode was at 20i to 73i cm⁻¹, VASP's lay within 9 cm⁻¹ of it."}, "notes": ["The vibrations are calculated without spin–orbit coupling, which can shift them with such heavy atoms.", "The remaining notes are on the crystal's structure and ground state.", "With spin–orbit coupling a gap in r²SCAN is usually too narrow, so it needn't be nearer the real one than the gap without."], "caution": "Some of these results are doubtful; see the notes after them.", "values": {"conductivity_W_per_m_K": null}, "structure": {"cell": {"a": 5.658, "c": 6.529}, "sites": [["Bi", "1a", 0, 0, 0], ["In", "1b", 0, 0, 0.5], ["V", "2d", "1/3", "2/3", 0.2037], ["O", "2d", "1/3", "2/3", 0.9563], ["O", "6i", 0.1618, 0.8382, 0.278]], "relaxed_in": "r²SCAN", "starting_structure": "a calculated one from the Alexandria database"}, "ground_state": {"method": "r²SCAN", "program": "our DFT code", "energy_above_hull_meV_per_atom": 87, "magnetic_order": "none"}, "notes_on_the_results": {"notes": ["No conductivity was calculated, since the Boltzmann equation needs every phonon to be real.", "There are imaginary modes at 4 of the 4 wavevectors that were calculated. The lowest calculated mode is 80i cm⁻¹ at L. It has 66% of its kinetic energy on O and 34% on Bi. O moves furthest. So the crystal would distort at 0 K, unless zero-point motion prevents it. Heat can make such a structure stable, which harmonic phonons can't show.", "The remaining notes are on the crystal's structure and ground state.", "Without spin–orbit coupling, a wide gap in r²SCAN of an oxide of Bi is typically within about 10% of the measured edge of absorption."]}, "run_times": {"this_property": ["Our DFT code, r²SCAN single point, 13 runs (12 atoms, 144 k-points): 17 to 49 s each on 4 vCPUs (Intel Xeon), summing to 9.8 min.", "Our DFT code, r²SCAN single point, 29 runs (24 atoms, 72 k-points): 11 to 50 s each on 16 vCPUs, summing to 9.3 min.", "Our DFT code, r²SCAN DFPT permittivity and Born charges with their ground state (12 atoms, 4×4×4 k-mesh, further k-points of its own for the field's response): 13 s on 16 vCPUs (Intel Xeon).", "phonopy, phonon spectrum and thermal properties from given force constants (12 atoms): 4 s on 4 vCPUs (AMD EPYC).", "phonopy, phonon density of states from given force constants (12 atoms): 3 s on 4 vCPUs (AMD EPYC).", "Together these used 3.2 vCPU-hours."]}}